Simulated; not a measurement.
{"film": "amorphous In–Ga–Zn oxide (In:Ga:Zn = 1:3:2)", "defect": "one added H", "method": "Plane-wave PAW DFT in VASP 6.6.1, with the potentials In_d, Ga_d_GW, Zn, O and H, at 450 eV, in a periodic amorphous cell of about 72 metal atoms, made self-consistent at the one k-point (¼, ¼, ¼). Each run begins with a rough one in PBEsol, which in a charged cell gives a BRMIX warning, as it starts from neutral atoms. Every run is a single point at a structure that r²SCAN relaxed in our DFT code, in a cell that a learned potential had quenched. A defect's structure is a minimum from a search about one site. It needn't be the lowest there, nor its charge the stable one. The cell has one defect for about 100 O, and a uniform background cancels any charge. Its O are matched to the perfect film's by the least movement, which also names any vacant site, and a distance from the defect is from the nearest of that site and its H. r²SCAN and LAK are meta-GGAs, and HSE06 is a screened hybrid. A shift is a core electron's binding energy, as XPS sees it, less its element's mean in the perfect cell. An initial-state shift has no hole, and is that of the depth of r²SCAN's 1s level, for the metals too. A shift with the hole comes from the cost in total energy of taking an electron from one atom's O 1s, In 3d, Ga 2p or Zn 2p shell and out of the cell, while the valence electrons relax, without spin, and the atoms and the other core electrons are held. That cost less the 1s level's depth is set against its mean over eight O, or two atoms of that metal, drawn at random from the perfect cell, and the difference is added to the initial-state shift. A defect's cell is aligned with the perfect one on the levels of the half of the atoms that lie furthest from the defect. The atoms described are any hydroxyl's O, the nearest metal to any H on metal and, where electrons are trapped, the nearby metal or pair of metals whose spheres gain most s electrons in r²SCAN. Beside an H, those must also match the metals that hold the electrons in our DFT code. If that leaves no O or no metal, the most changed one is added, which is that within 4 Å whose 1s level the defect moves most, up or down. In, Ga and Zn count as bonded to O within 2.65, 2.35 and 2.5 Å, and to H within 2.45, 2.2 and 2.25, and H to O within 1.3.", "film's_making": "The film is modelled by 8 cubic, periodic and stoichiometric cells of 168 atoms, with no surface and no hydrogen of their own. A learned potential cooled each from a melt, at 10 K/ps from 1,900 to 700 K, at no pressure. r²SCAN relaxed the cells to zero pressure, though a cube keeps a shear stress of about 1 GPa, and aged them: it put a vacancy (neutral, and +2) or a proton at each O, or a hydride beside each metal atom, relaxed, undid that and relaxed again, and kept any form that was over 0.04 eV lower with no O–O or metal–metal bond. A wider search can still find lower ones. A sputtered or ALD film isn't made so, and its structure may differ.", "known_errors": "An initial-state shift can have the wrong sign beside a defect: in our first 450 or so defects, r²SCAN's hole added 0.4 to 1.0 eV at a hydroxyl, and took 0.3 to 1.0 eV from a metal with trapped electrons, 0.2 ± 0.1 from a hydride's metal and 0.1 ± 0.2 from an O beside a vacancy. Beside a charged defect that was alone, with no free carriers, the shifts would be roughly 0.2 eV higher for each positive charge and lower for each negative one, which can be 100% of them, and that isn't added. The few drawn atoms leave the zero of the shifts with a hole unsure by about 0.04 eV, or 8% of a shift of 0.5 eV. In five defects' cells, a cutoff of 600 eV or four k-points moved r²SCAN's shifts by at most 0.01 eV, or 2% of their mean size. Between gases, such shifts were within about 5% of those of PySCF with all electrons, though each metal had only two or three gases. No larger cell was tried, and no second code has repeated a film.", "lab_check": "Against hydroxyls' measured O 1s shifts in eight crystalline hydroxides and oxyhydroxides, r²SCAN's were 14% (0.16 eV) off on average, mostly too small, which passes our bar of 25%. LAK's and HSE06's were 12% off. In amorphous InGaZnO₄, ZnGa₂O₄ and ZnAl₂O₄, seven separations of O 1s from a metal's line, less the same in that metal's own oxide, were 92% (0.23 eV) off in r²SCAN, which misses that bar, though the sources themselves scatter by 0.1 to 0.3 eV. The shifts of metal–metal bonds in GaSe and InSe had the right sign and were 33% too small, but are too few for a test. No shift at a vacancy or a hydride was checked.", "series": "XPS shifts: added H atoms in amorphous In–Ga–Zn oxide (In:Ga:Zn = 1:3:2)", "cell": {"name": "cell 3, site 119", "atoms_with_no_defect": "In12 Ga36 Zn24 O96", "side_Å": 12.78, "film's_density_g/cm³": 5.48}, "charge": "+1", "hydrogen_is": "a hydroxyl", "atoms_within_4_Å_of_the_defect_or_described_below,_by_their_numbers_in_this_cell,_xyz_in_Å": "H 168: 0.00 0.00 0.00; O 113: 0.81 -0.04 -0.57; O 147: -1.54 0.56 0.71; O 93: 0.55 -1.73 1.47; Ga 46: 1.34 1.91 -0.29; Zn 71: -1.46 -1.02 1.87; In 10: 0.08 -1.77 -1.88; O 143: 1.09 1.79 1.58; O 137: -1.85 -0.79 -1.85; Ga 14: -2.55 0.63 -0.79; Zn 66: -0.88 1.90 1.95; In 1: 2.39 -1.56 0.25; O 119: -0.09 2.77 -1.09; In 0: 1.42 -0.04 2.79; O 83: -2.08 -2.53 0.90; O 86: -0.67 0.06 3.37; O 151: 2.56 1.54 -1.79; O 141: 1.88 -2.79 -1.36; O 139: 3.22 -0.50 1.82; Zn 69: -0.53 2.35 -2.86; O 76: 0.91 -0.93 -3.59; O 107: -2.84 2.38 -1.25; O 152: -1.03 -3.54 -1.48", "atoms": [{"line": "O 1s of atom 113", "is": "a hydroxyl's O", "neighbours_(and_how_many_O_each_metal_has)": "Ga at 2.05 Å (5 O), In at 2.28 Å (5 O), In at 2.34 Å (6 O); H at 0.991 Å", "from_the_defect_Å": 0.99, "in_the_perfect_film": "Ga at 1.84 Å (4 O), In at 2.09 Å (5 O), In at 2.16 Å (6 O)", "moved_from_there_Å": 0.22, "initial-state_shift_in_r²SCAN_eV": 0.88, "of_which_the_change_from_the_perfect_film_eV": 1.36, "shift_with_the_hole_eV": {"r²SCAN": 1.34, "LAK": 1.49, "HSE06": 1.36}}, {"line": "In 3d of atom 10", "is": "the most changed metal within 4 Å", "neighbours": "O at 2.08, 2.12, 2.13, 2.16 and 2.28 Å; nearest metal Ga at 3.09 Å", "from_the_defect_Å": 2.58, "in_the_perfect_film": "O at 2.09, 2.10, 2.13, 2.19 and 2.19 Å; nearest metal In at 3.08 Å", "moved_from_there_Å": 0.11, "initial-state_shift_in_r²SCAN_eV": 0.5, "of_which_the_change_from_the_perfect_film_eV": 0.35, "shift_with_the_hole_eV": {"r²SCAN": 0.41, "LAK": 0.44, "HSE06": 0.45}}], "other_atoms_within_4_Å": {"columns": "the atom (and its neighbours), its distance from the defect in Å, its initial-state shift in r²SCAN, and the change in that from the perfect film, in eV", "rows": ["O 147 (GaZn2) 1.78 -0.08 0.11", "O 93 (In2GaZn) 2.34 -0.07 0.05", "Ga 46 (5 O, was 4 O) 2.35 0.47 0.28", "Zn 71 (4 O) 2.58 0.13 0.10", "O 143 (InGaZn2) 2.62 0.47 0.01", "O 137 (In2Ga2) 2.73 0.44 0.02", "Ga 14 (4 O) 2.75 0.19 0.03", "Zn 66 (5 O) 2.86 -0.02 0.04", "In 1 (6 O) 2.86 -0.24 0.28", "O 119 (InGaZn) 2.98 0.01 -0.04", "In 0 (6 O) 3.13 -0.09 0.13", "O 83 (InGaZn) 3.39 -0.06 -0.01", "O 86 (InGaZn3) 3.44 0.02 0.15", "O 151 (Ga2Zn2) 3.48 0.60 0.01", "O 141 (In2Zn2) 3.63 0.01 0.25", "O 139 (In2Ga) 3.73 0.14 0.05", "Zn 69 (3 O) 3.74 0.69 0.03", "O 76 (InGa2Zn) 3.82 0.33 0.07", "O 107 (InGa2) 3.91 0.32 0.05", "O 152 (InGa2) 3.97 0.28 0.05"]}, "initial-state_shifts_in_r²SCAN_of_the_cell's_95_O_other_than_a_hydroxyl's": {"mean_change_from_the_perfect_film_of_the_13_within_4_Å_eV": 0.06, "greatest_eV": {"here": 0.9, "at_the_same_sites_in_the_perfect_film": 0.83}, "number_over_+0.8_eV": {"here": 1, "at_the_same_sites_in_the_perfect_film": 1}}, "rough_addition_to_the_shifts_beside_the_defect_if_it_were_alone,_with_no_background_or_free_carriers,_as_a_point_charge_in_the_film's_calculated_static_permittivity_eV": 0.23, "mean_seconds_for_one_hole_on_16_vCPUs,_with_the_last_two_starting_from_r²SCAN's_orbitals": {"the start in PBEsol": 320, "r²SCAN": 515, "LAK": 582, "HSE06": 3358}, "run_times": ["r²SCAN ground state, with core levels and field gradients, in VASP, 2 runs (168 to 169 atoms): 757 to 935 s each on 16 vCPUs (AMD EPYC).", "single points with a core hole in r²SCAN, then LAK, then HSE06, in VASP, 2 runs (169 atoms): 4,647 to 4,909 s each on 16 vCPUs (AMD EPYC).", "LAK ground state, with core levels and field gradients, in VASP (169 atoms): 1,091 s on 16 vCPUs (AMD EPYC).", "HSE06 ground state, with core levels and field gradients, in VASP (169 atoms): 10,030 s on 16 vCPUs (Intel Xeon)."]}